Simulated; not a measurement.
{"material": "Nb on InAlP₂(110)", "family": "semiconductors under one contact", "design": {"semiconductor": "InAlP2", "face": "(110)", "contact": "Nb"}, "name": "Nb on InAlP₂(110)", "semiconductor": "InAlP2", "semiconductor_face": "(110)", "contact": "Nb", "contact_structure": "bcc", "contact_space_group": "Im-3m", "spin": "none, so any magnetic order is left out", "terminating_element": null, "segregated_element": null, "method": "Periodic cells of alternating semiconductor and contact, each with two interfaces and its own orientation of the contact, which takes the strain. The learned potential PET-MAD chose each cell's endings and arrangement. Our DFT code then relaxed all but the semiconductor's middle in r²SCAN (PAW, 480 eV). A barrier joins r²SCAN's Fermi level to the bulk's HSE06 band edges through the electrostatic potential in that middle, with spin–orbit coupling in the valence edge. It and the interface energy are means of the cell's two interfaces. The interface energy is against the bulk semiconductor and the strained contact, whose strain energy is the learned potential's, at the chemical potentials given, which are in the middle of any range that is left free, and against the pure element for any added atoms. That with no reservoir has each cell at the potentials that favour it least, of those that the two crystals allow with the difference between the two mixed elements held as given. A relaxation has settled once its forces are under 0.12 eV/Å and the next step promises under 0.03 eV, or once they are under 0.35 eV/Å and two steps have gained under 0.03 eV.", "check_against_measurements": {"summary": "The calculated electron barriers were compared with 84 published values, for cleanly laid metals and a few silicides on 16 semiconductors, and their difference between two semiconductors under one contact was 0.42 eV off (root mean square), or 0.38 eV without two partly finished cases. Diamond, SiC, GaN and ZnO were then set aside, as their barriers had been 0.6 to 1.2 eV off in separate checks of changing the contact, and on the other eleven it was 0.30 eV off, against 0.58 eV for predicting none, with barriers that were 0.16 eV too low on average, and nearly 0.4 eV on ZnS, ZnTe and CdTe. The difference between two contacts on one III–V crystal was worse than predicting none, and so was that between two nitrides or other such compounds on Si or Ge. On Ge, counting a later comparison, six of the seven contacts that were calculated under 0.35 eV measure 0.49 to 0.60. The ordered alloys, InAs, GaSb, AlSb, AlP, BP, BAs, BeTe, CdSe, the polar faces of CdS, compound contacts on any of these but Si and Ge, hole barriers, interface energies and the effect of changing the face are unchecked.", "properties": {"electron barrier": {"bar": "missed, with an error in a change of 0.42 eV, against a bar of 0.40 and 1.50 for predicting no change, once two partly finished cases are counted", "least_change_taken_as_resolved": "0.45 eV"}}, "failed": {"a barrier's change between two contacts on one III–V crystal": "an error in a change of 0.22 eV, against a bar of 0.40 and 0.17 for predicting no change", "a barrier's change between two nitrides or other such compounds on Si or Ge": "an error in a change of 0.36 eV, against a bar of 0.40 and 0.26 for predicting no change"}}, "notes": ["every interface is clean and at 0 K; the search lets the outer 3 to 4 Å of each crystal mix, which for a reactive metal can take up most or all of the contact, as that may be only 11 Å thick", "the search is short and can miss the lowest arrangement, and the barriers have no image lowering or band bending", "the k-mesh is shifted to leave out the zone's centre, so states at a band's very edge aren't sampled; a negative barrier means that the Fermi level lies in the band, and its size is rough", "VASP supplied the band edges' small steps from the k-mesh to the true extrema, and the spin–orbit shift", "the two mixed elements' chemical potentials differ as the energies of formation of InP and AlP do, or as nearly as the contact allows", "InAlP₂ is an ordered crystal, which stands for the alloy with equal parts"], "caution": "Some of these results are doubtful; see the notes after them.", "electron_barrier_eV": 1.15, "hole_barrier_eV": 1.09, "hse06_band_gap_eV": 2.23, "interface_energy_J_per_m2": -0.62, "interface_energy_with_no_reservoir_J_per_m2": -0.32, "values_are": "means over the cells", "cells_without_a_result": 0, "barrier_standard_error_eV": 0.14, "barrier_standard_error_is": "from the 0.14 eV by which such a contact's cells usually scatter", "chemical_potentials_against_the_elements_eV": {"In": -0.36, "Al": -1.1, "P": -0.36, "Nb": 0.0}, "cells": [{"contact_face": "(100)", "contact_strains_percent": [5.4, -0.7], "area_angstrom2": 68.5, "formula": "Al19In18Nb49P44", "electron_barrier_eV": 1.15, "hole_barrier_eV": 1.09, "interface_energy_J_per_m2": -0.62, "rough_electron_barriers_at_the_semiconductors_upper_and_lower_faces_from_the_field_in_its_middle_eV": [1.2, 1.1], "depth_of_the_deepest_atom_whose_bonding_differs_from_the_bulks_angstrom": 4.0, "k_mesh": [4, 4, 1], "largest_force_eV_per_angstrom": 0.095, "relaxation_settled": true, "thickest_mixed_layer_angstrom": 2.0, "contact_atoms": 49, "contact_atoms_over_3.6_angstrom_from_the_semiconductors": 24, "structure_from_the_learned_potential": {"lattice_angstrom": [[4.012, 5.692, 0.0], [-8.024, 5.692, 0.0], [-2.741, -0.137, 39.045]], "species": ["Nb", "Nb", "Nb", "Nb", "Nb", "Nb", "Nb", "Nb", "Nb", "Nb", "Nb", "Nb", "Nb", "Nb", "Nb", "Nb", "Nb", "Nb", "P", "P", "P", "P", "P", "Al", "In", "P", "P", "In", "In", "P", "P", "Al", "P", "Al", "P", "Al", "In", "In", "In", "P", "P", "P", "Al", "P", "Al", "P", "Al", "P", "In", "In", "In", "P", "P", "P", "Al", "P", "Al", "P", "Al", "P", "In", "In", "In", "P", "P", "P", "Al", "P", "Al", "P", "Al", "P", "In", "In", "In", "P", "P", "P", "Al", "P", "Al", "P", "Al", "P", "P", "P", "P", "In", "In", "In", "Nb", "Al", "Al", "Al", "P", "P", "P", "P", "P", "P", "Nb", "Nb", "Nb", "Nb", "Nb", "Nb", "Nb", "Nb", "Nb", "Nb", "Nb", "Nb", "Nb", "Nb", "Nb", "Nb", "Nb", "Nb", "Nb", "Nb", "Nb", "Nb", "Nb", "Nb", "Nb", "Nb", "Nb", "Nb", "Nb", "Nb"], "cartesian_positions_angstrom": [[-2.767, 5.87, -18.572], [-0.764, 8.719, -18.572], [1.947, 6.774, -18.525], [-0.032, 3.96, -18.521], [-3.453, 10.6, -18.442], [-5.434, 7.783, -18.436], [-2.385, 3.501, -17.071], [-0.401, 6.339, -17.049], [-5.122, 5.406, -16.939], [-3.099, 8.268, -16.94], [0.276, 1.604, -16.922], [2.281, 4.439, -16.735], [-0.781, 8.731, -15.298], [-2.739, 5.882, -15.283], [1.935, 6.886, -15.266], [-0.108, 4.012, -15.131], [-5.435, 7.689, -15.037], [-3.349, 10.647, -14.954], [-2.471, 3.515, -14.525], [-0.388, 6.406, -14.454], [-3.078, 8.185, -14.328], [0.201, 1.63, -14.333], [-4.989, 5.356, -14.238], [2.185, 4.572, -13.725], [-5.858, 8.004, -12.141], [-3.994, 10.325, -12.155], [0.276, 4.222, -12.053], [-2.12, 8.59, -11.893], [-2.034, 3.126, -11.959], [-4.176, 4.519, -11.872], [2.003, 7.04, -10.129], [0.066, 5.656, -10.158], [-2.002, 6.884, -10.051], [-4.02, 11.449, -10.089], [-5.996, 6.962, -9.885], [-4.047, 5.656, -9.861], [-2.019, 8.506, -8.047], [-1.969, 2.824, -8.039], [-6.026, 8.609, -7.981], [-4.003, 10.117, -8.07], [-0.006, 4.445, -8.067], [-3.999, 4.323, -7.934], [-4.012, 5.692, -6.018], [-2.006, 6.986, -6.018], [-8.024, 5.692, -6.018], [-6.018, 6.986, -6.018], [0.0, 5.692, -6.018], [2.006, 6.986, -6.018], [-2.006, 8.538, -4.012], [2.006, 2.846, -4.012], [-2.006, 2.846, -4.012], [-4.012, 4.398, -4.012], [-4.012, 10.09, -4.012], [0.0, 4.398, -4.012], [-4.012, 5.692, -2.006], [-2.006, 6.986, -2.006], [-8.024, 5.692, -2.006], [-6.018, 6.986, -2.006], [0.0, 5.692, -2.006], [2.006, 6.986, -2.006], [-2.006, 8.538, 0.0], [2.006, 2.846, 0.0], [-2.006, 2.846, 0.0], [-4.012, 4.398, 0.0], [-4.012, 10.09, 0.0], [0.0, 4.398, 0.0], [-4.012, 5.692, 2.006], [-2.006, 6.986, 2.006], [-8.024, 5.692, 2.006], [-6.018, 6.986, 2.006], [0.0, 5.692, 2.006], [2.006, 6.986, 2.006], [-2.006, 8.538, 4.012], [2.006, 2.846, 4.012], [-2.006, 2.846, 4.012], [-4.012, 4.398, 4.012], [-4.012, 10.09, 4.012], [0.0, 4.398, 4.012], [-4.012, 5.692, 6.018], [-2.006, 6.986, 6.018], [-8.024, 5.692, 6.018], [-6.018, 6.986, 6.018], [0.0, 5.692, 6.018], [2.006, 6.986, 6.018], [-0.034, 4.326, 8.021], [-3.945, 10.073, 7.964], [-4.043, 4.504, 8.124], [-5.919, 8.384, 8.2], [-2.123, 2.461, 8.3], [-2.008, 8.258, 8.353], [-2.015, 5.204, 9.508], [0.667, 5.915, 9.666], [3.37, 5.805, 9.686], [-4.363, 6.664, 9.677], [-2.906, 3.744, 11.309], [-0.913, 6.647, 11.335], [-0.212, 1.835, 11.344], [1.862, 4.68, 11.366], [-3.55, 8.513, 11.434], [-5.62, 5.584, 11.43], [-0.547, 4.218, 12.19], [-5.9, 7.999, 12.26], [-3.234, 6.111, 12.252], [1.45, 7.094, 12.33], [-1.229, 8.958, 12.317], [-3.893, 10.86, 12.36], [-2.863, 3.754, 14.002], [-0.876, 6.571, 14.011], [-0.206, 1.856, 14.036], [1.782, 4.692, 14.034], [-5.541, 5.656, 14.07], [-3.558, 8.474, 14.077], [-0.531, 4.229, 15.59], [1.475, 7.072, 15.611], [-3.197, 6.113, 15.592], [-5.895, 8.03, 15.612], [-1.194, 8.969, 15.609], [-3.888, 10.878, 15.628], [-5.539, 5.674, 17.256], [-2.848, 3.767, 17.252], [-0.188, 1.882, 17.287], [-3.531, 8.525, 17.253], [-0.843, 6.614, 17.252], [1.818, 4.726, 17.284], [-3.853, 10.927, 18.885], [-1.16, 9.02, 18.834], [1.516, 7.119, 18.911], [-5.861, 8.086, 18.895], [-3.161, 6.167, 18.841], [-0.491, 4.275, 18.922]]}, "structure_relaxed_in_r2scan": {"lattice_angstrom": [[4.012, 5.692, 0.0], [-8.024, 5.692, 0.0], [-2.833, -0.178, 38.974]], "species": ["Nb", "Nb", "Nb", "Nb", "Nb", "Nb", "Nb", "Nb", "Nb", "Nb", "Nb", "Nb", "Nb", "Nb", "Nb", "Nb", "Nb", "Nb", "P", "P", "P", "P", "P", "Al", "In", "P", "P", "In", "In", "P", "P", "Al", "P", "Al", "P", "Al", "In", "In", "In", "P", "P", "P", "Al", "P", "Al", "P", "Al", "P", "In", "In", "In", "P", "P", "P", "Al", "P", "Al", "P", "Al", "P", "In", "In", "In", "P", "P", "P", "Al", "P", "Al", "P", "Al", "P", "In", "In", "In", "P", "P", "P", "Al", "P", "Al", "P", "Al", "P", "P", "P", "P", "In", "In", "In", "Nb", "Al", "Al", "Al", "P", "P", "P", "P", "P", "P", "Nb", "Nb", "Nb", "Nb", "Nb", "Nb", "Nb", "Nb", "Nb", "Nb", "Nb", "Nb", "Nb", "Nb", "Nb", "Nb", "Nb", "Nb", "Nb", "Nb", "Nb", "Nb", "Nb", "Nb", "Nb", "Nb", "Nb", "Nb", "Nb", "Nb"], "cartesian_positions_angstrom": [[-2.762, 5.878, -18.596], [-0.764, 8.728, -18.594], [1.96, 6.788, -18.591], [-0.031, 3.968, -18.586], [-3.431, 10.589, -18.417], [-5.422, 7.771, -18.401], [-2.391, 3.49, -17.101], [-0.38, 6.32, -17.092], [-5.092, 5.378, -16.935], [-3.08, 8.244, -16.93], [0.3, 1.562, -16.954], [2.301, 4.428, -16.757], [-0.754, 8.686, -15.311], [-2.713, 5.848, -15.299], [1.953, 6.86, -15.336], [-0.088, 3.956, -15.282], [-5.411, 7.651, -15.015], [-3.326, 10.594, -14.963], [-2.43, 3.485, -14.534], [-0.349, 6.334, -14.484], [-3.066, 8.156, -14.29], [0.215, 1.603, -14.366], [-4.98, 5.323, -14.195], [2.126, 4.58, -13.704], [-5.814, 8.01, -12.132], [-4.027, 10.348, -12.173], [0.3, 4.195, -11.988], [-2.198, 8.572, -11.863], [-2.02, 3.144, -11.974], [-4.229, 4.457, -11.902], [1.975, 7.071, -10.12], [0.071, 5.646, -10.122], [-2.022, 6.859, -10.042], [-4.053, 11.466, -10.093], [-6.003, 6.943, -9.892], [-4.069, 5.625, -9.885], [-2.034, 8.497, -8.056], [-1.983, 2.835, -8.034], [-6.023, 8.601, -7.991], [-4.009, 10.122, -8.073], [-0.007, 4.436, -8.043], [-4.017, 4.321, -7.939], [-4.012, 5.692, -6.018], [-2.006, 6.986, -6.018], [-8.024, 5.692, -6.018], [-6.018, 6.986, -6.018], [0.0, 5.692, -6.018], [2.006, 6.986, -6.018], [-2.006, 8.538, -4.012], [2.006, 2.846, -4.012], [-2.006, 2.846, -4.012], [-4.012, 4.398, -4.012], [-4.012, 10.09, -4.012], [0.0, 4.398, -4.012], [-4.012, 5.692, -2.006], [-2.006, 6.986, -2.006], [-8.024, 5.692, -2.006], [-6.018, 6.986, -2.006], [0.0, 5.692, -2.006], [2.006, 6.986, -2.006], [-2.006, 8.538, 0.0], [2.006, 2.846, 0.0], [-2.006, 2.846, 0.0], [-4.012, 4.398, 0.0], [-4.012, 10.09, 0.0], [0.0, 4.398, 0.0], [-4.012, 5.692, 2.006], [-2.006, 6.986, 2.006], [-8.024, 5.692, 2.006], [-6.018, 6.986, 2.006], [0.0, 5.692, 2.006], [2.006, 6.986, 2.006], [-2.006, 8.538, 4.012], [2.006, 2.846, 4.012], [-2.006, 2.846, 4.012], [-4.012, 4.398, 4.012], [-4.012, 10.09, 4.012], [0.0, 4.398, 4.012], [-4.012, 5.692, 6.018], [-2.006, 6.986, 6.018], [-8.024, 5.692, 6.018], [-6.018, 6.986, 6.018], [0.0, 5.692, 6.018], [2.006, 6.986, 6.018], [-0.036, 4.3, 8.052], [-3.934, 10.07, 7.948], [-4.017, 4.463, 8.12], [-5.918, 8.377, 8.207], [-2.148, 2.461, 8.29], [-1.967, 8.268, 8.354], [-2.042, 5.251, 9.471], [0.697, 5.951, 9.655], [3.534, 5.697, 9.775], [-4.322, 6.78, 9.742], [-2.872, 3.786, 11.29], [-0.89, 6.639, 11.338], [-0.178, 1.849, 11.308], [1.883, 4.709, 11.347], [-3.524, 8.519, 11.422], [-5.588, 5.623, 11.423], [-0.519, 4.217, 12.202], [-5.872, 8.019, 12.304], [-3.192, 6.126, 12.289], [1.486, 7.117, 12.295], [-1.188, 8.983, 12.287], [-3.86, 10.864, 12.381], [-2.848, 3.752, 13.984], [-0.826, 6.595, 14.001], [-0.172, 1.862, 14.019], [1.808, 4.705, 14.025], [-5.517, 5.656, 14.073], [-3.527, 8.479, 14.073], [-0.519, 4.218, 15.562], [1.488, 7.079, 15.597], [-3.178, 6.121, 15.563], [-5.89, 8.03, 15.614], [-1.175, 8.963, 15.572], [-3.882, 10.865, 15.611], [-5.568, 5.649, 17.202], [-2.849, 3.77, 17.187], [-0.229, 1.866, 17.263], [-3.547, 8.526, 17.209], [-0.864, 6.589, 17.195], [1.788, 4.718, 17.256], [-3.932, 10.905, 18.848], [-1.222, 9.004, 18.719], [1.45, 7.102, 18.865], [-5.944, 8.067, 18.868], [-3.222, 6.161, 18.726], [-0.552, 4.25, 18.906]]}}], "notes_on_the_results": {"notes": ["in cell 1 the two interfaces together are rich in the semiconductor's anions, as the search could choose among a face's endings and add atoms; a real contact with fewer to draw on could have another barrier", "in its cell the two crystals have mixed, so the interface isn't abrupt: the barrier there is that of the mixed layer found, and not of the contact's own crystal and face, and the interface energy includes the heat of that reaction, as far as this thin cell and short search let it go", "the search could add or remove atoms at the chemical potentials given, as if from a reservoir, and the interface energy includes what that gained; had the two crystals been their only source, with pure elements left over or the alloy's proportions shifted, the same cells would give −0.32 J/m², or less if those elements reacted in turn"]}, "run_times": ["structure search with the learned potential PET-MAD, 2 runs (84 to 130 atoms): 253 to 383 s each on 16 vCPUs (Intel Xeon).", "r²SCAN relaxation in our DFT code (130 atoms): 166 s on 16 vCPUs (AMD EPYC).", "r²SCAN single point in our DFT code (130 atoms): 701 s on 16 vCPUs (AMD EPYC)."]}